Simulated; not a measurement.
{"formula": "Sr2CuAgSb2", "space_group": "P-6m2", "property": "effective masses", "method": {"name": "r²SCAN+rVV10 without spin–orbit coupling or phonons, as the bare bands' conductivity masses, averaged over each edge's carriers at 300 K", "program": "The DFT code and BoltzTraP2 26.3.1", "known_error": "In our tests against HSE06 with spin–orbit coupling, r²SCAN's mean masses were 8% off for the electrons of 12 semiconductors and 13% off for the holes of nine, which were mostly too light."}, "notes": ["A carrier's mass is the harmonic mean over directions.", "The distance to the next band is the least at one k-point, among the states within 0.1 eV of the edge.", "Spin–orbit coupling on its heavy atoms can change the masses markedly.", "Spin–orbit coupling splits a degenerate valence top, and can make the holes' density-of-states mass lighter.", "The remaining notes are on the crystal's structure and ground state.", "With spin–orbit coupling a gap in r²SCAN+rVV10 is usually too narrow, so it needn't be nearer the real one than the gap without."], "caution": "The crystal's structure or ground state is in some doubt; see the notes after the results.", "values": {"electron_mass_mₑ": 0.3, "electron_masses_by_direction_mₑ": {"in the ab plane": 0.21, "along c": 1.4}, "electron_density_of_states_mass_mₑ": 1.1, "effective_density_of_conduction_states_at_300_K_per_cm3": 2.9e+19, "conduction_bottom_at": "M", "distance_to_the_next_conduction_band_eV": 0.1, "hole_mass_mₑ": 0.16, "hole_masses_by_direction_mₑ": {"in the ab plane": 0.11, "along c": 0.64}, "hole_density_of_states_mass_mₑ": 0.31, "effective_density_of_valence_states_at_300_K_per_cm3": 4.2e+18, "valence_top_at": "Γ", "distance_to_the_next_valence_band_eV": 0.0}, "structure": {"cell": {"a": 4.641, "c": 8.671}, "sites": [["Sr", "2g", 0, 0, 0.248], ["Cu", "1c", "1/3", "2/3", 0], ["Ag", "1f", "2/3", "1/3", 0.5], ["Sb", "1d", "1/3", "2/3", 0.5], ["Sb", "1e", "2/3", "1/3", 0]], "relaxed_in": "r²SCAN+rVV10", "starting_structure": "a calculated one from the Open Quantum Materials Database"}, "ground_state": {"method": "r²SCAN+rVV10", "program": "dft", "energy_above_hull_meV_per_atom": 21, "magnetic_order": "none"}, "notes_on_the_results": {"notes": ["Two bands meet at the valence top, to within 5 meV.", "The remaining notes are on the crystal's structure and ground state.", "The crystal's relaxation began in space group P3m1 with 6 atoms in the primitive cell, and ended within 0.03 Å of the higher symmetry of space group P-6m2.", "In r²SCAN+rVV10, a gap as narrow as this crystal's is often half the real one, or less."]}, "run_times": {"this_property": ["r²SCAN+rVV10 single point with band energies (6 atoms, 196 k-points, bands at 44 k-points): 19 s on 4 vCPUs (AMD EPYC).", "r²SCAN+rVV10 single point with band energies, 5 runs (6 atoms, 196 k-points): from 9 s (bands at 227 k-points) to 14 s (bands at 169 k-points) on 16 vCPUs (AMD EPYC), summing to 57 s.", "BoltzTraP2, band interpolation and Boltzmann transport (6 atoms, 4 bands, 659 irreducible k-points): 39 s on 4 vCPUs (Intel Xeon).", "Together these used 19 vCPU-minutes."]}}